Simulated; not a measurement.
{"formula": "YbPdCu4", "space_group": "F-43m", "property": "orbital make-up of the electronic states", "method": {"name": "r²SCAN, with Löwdin's projections of the states", "program": "our DFT code", "known_error": "In our tests on 61 crystals, our DFT code and VASP agreed within 0.05 eV on a centre and 1 point on a share nine times in ten, but another choice of orbitals often changes a share by 10 to 60% of itself, and typically moves a centre by 0.1 eV, or by 0.3 for an early metal's d and 0.7 for a metal's p."}, "notes": ["Our DFT code projects the states on free atoms' orbitals, made orthogonal by Löwdin's method, and our own script averages over energy, so counts and shares are approximate.", "A shell's centre is the mean energy of the middle 80% of its filled states, over all its element's atoms, and its marks are the means around their 10% and 90% points. Its count includes its share of the bonds, so a formally empty shell has one too.", "Energies are from the Fermi level, and states are counted down to −12 eV, or −17 for Yb 5d. A shell may have gaps between its marks, so its centre is a mean and needn't be a level. Weight in a distant band can pull a mark far out, and the centre too.", "Densities of states are of both spins, and are converged to about 5%, except beside narrow peaks and in dips. Those at the Fermi level are averaged over about 0.1 eV, so beside a steep edge they take in its tail.", "The rest of the states lies in shells that aren't named, such as most elements' outer s, or in no orbital, as between the atoms. Most metals' empty p shells aren't projected on, so their neighbours' counts and shares take in part of that weight.", "The d shell of Yb is wide enough to take in part of the neighbours' states, so its weight in the filled states and at the Fermi level can be too high.", "These states are calculated without spin–orbit coupling, which would split Yb 4f.", "The remaining notes are on the crystal's structure and ground state.", "A real form can lie above another if it is made at high pressure or temperature. DFT can also misrank two forms, as r²SCAN puts rutile above anatase, and hcp Co above bcc.", "r²SCAN binds trivalent Yb too weakly, by about 0.6 eV for each Yb atom beyond its usual error, and divalent YbCl₂ by 0.4, in our tests against measurement. It also puts Yb's filled 4f levels too high, which narrows the gap of a compound of divalent Yb or closes it."], "caution": "The crystal's structure or ground state is in some doubt; see the notes after the results.", "structure": {"cell": {"a": 6.989}, "sites": [["Yb", "4a", 0, 0, 0], ["Pd", "4c", 0.25, 0.25, 0.25], ["Cu", "16e", 0.6242, 0.6242, 0.6242]], "relaxed_in": "r²SCAN", "starting_structure": "a calculated one from the Materials Project"}, "values": {"filled_shells": {"Yb 5d": {"electrons_per_atom": 2.3, "centre_eV": -3.36, "lower_mark_eV": -6.0, "upper_mark_eV": -0.7}, "Yb 4f": {"electrons_per_atom": 13.7, "centre_eV": -0.3, "lower_mark_eV": -0.4, "upper_mark_eV": -0.2}, "Pd 4d": {"electrons_per_atom": 9.4, "centre_eV": -2.67, "lower_mark_eV": -4.3, "upper_mark_eV": -1.5}, "Cu 3d": {"electrons_per_atom": 9.7, "centre_eV": -3.14, "lower_mark_eV": -4.4, "upper_mark_eV": -1.9}}, "states_at_the_fermi_level_per_eV_per_atom": 0.46, "mean_states_per_eV_per_atom_in_ranges_from_the_fermi_level": {"−1.5 to 0 eV": 1.86, "−0.3 to 0 eV": 4.25, "0 to 0.3 eV": 0.43, "0 to 1.5 eV": 0.42}, "shares_at_the_fermi_level_percent": {"Yb 4f": 44, "Yb 5d": 14, "Cu 3d": 10, "Pd 4d": 6, "the rest": 27}, "states_at_the_fermi_level_per_eV_per_atom_of_its_element": {"Yb 5d": 0.38, "Yb 4f": 1.2, "Pd 4d": 0.16, "Cu 3d": 0.068}}, "ground_state": {"method": "r²SCAN", "program": "our DFT code", "energy_above_hull_meV_per_atom": 14, "magnetic_order": "none"}, "notes_on_the_results": {"notes": ["Within 1.5 eV of the Fermi level the density of states, per eV and atom and averaged over about 0.1 eV, is highest (10.81) at −0.30 eV. It stays above half of that from −0.38 to −0.18 eV. Within 1.5 eV of the Fermi level it is lowest (0.13) at the upper end of that range.", "The remaining notes are on the crystal's structure and ground state.", "The crystal lies 14 meV per atom above another structure of this formula, one built by analogy with a form of CeCu₄Ga, in space group Cmmm.", "Spin–orbit coupling takes the ground state's density of states at the Fermi level from 0.46 to 1.04 per eV per atom. So large a change may come from a sharp peak, and is then unreliable."]}, "run_times": {"this_property": ["Our DFT code, r²SCAN single point with density of states (6 atoms, 9×9×9 k-mesh, 16×16×16 k-mesh for the density of states): 37 s on 4 vCPUs (AMD EPYC)."]}}